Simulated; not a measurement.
{"formula": "CaNi5In", "space_group": "R-3m", "property": "orbital make-up of the electronic states", "method": {"name": "r²SCAN, with Löwdin's projections of the states", "program": "our DFT code", "known_error": "In our tests on 61 crystals, our DFT code and VASP agreed within 0.05 eV on a centre and 1 point on a share nine times in ten, but another choice of orbitals often changes a share by 10 to 60% of itself, and typically moves a centre by 0.1 eV, or by 0.3 for an early metal's d and 0.7 for a metal's p."}, "notes": ["Our DFT code projects the states on free atoms' orbitals, made orthogonal by Löwdin's method, and our own script averages over energy, so counts and shares are approximate.", "A shell's centre is the mean energy of the middle 80% of its filled states, over all its element's atoms, and its marks are the means around their 10% and 90% points. Its count includes its share of the bonds, so a formally empty shell has one too.", "Energies are from the Fermi level, and states are counted down to −12 eV, or −17 for In 5s and In 5p. A shell may have gaps between its marks, so its centre is a mean and needn't be a level. Weight in a distant band can pull a mark far out, and the centre too.", "Densities of states are of both spins, and are converged to about 5%, except beside narrow peaks and in dips. Those at the Fermi level are averaged over about 0.1 eV, so beside a steep edge they take in its tail.", "The rest of the states lies in shells that aren't named, such as most elements' outer s, or in no orbital, as between the atoms. Most metals' empty p shells aren't projected on, so their neighbours' counts and shares take in part of that weight.", "The empty d shell of Ca is projected on for the shares, and not for the counts.", "The d shell of Ca is wide enough to take in part of the neighbours' states, so its weight at the Fermi level can be too high.", "These states are calculated without spin–orbit coupling, which would split In 5p.", "The remaining notes are on the crystal's structure and ground state.", "r²SCAN can give a metal moments that are too large, or that the real one lacks, and can choose the wrong order."], "caution": "The crystal's structure or ground state is in some doubt; see the notes after the results.", "values": {"filled_shells": {"Ni 3d": {"electrons_per_atom": 8.9, "centre_eV": -1.83, "lower_mark_eV": -3.4, "upper_mark_eV": -0.6}, "In 5s": {"electrons_per_atom": 1.4, "centre_eV": -6.3, "lower_mark_eV": -8.1, "upper_mark_eV": -2.3}, "In 5p": {"electrons_per_atom": 2.6, "centre_eV": -3.22, "lower_mark_eV": -5.6, "upper_mark_eV": -1.2}}, "states_at_the_fermi_level_per_eV_per_atom": 0.63, "mean_states_per_eV_per_atom_in_ranges_from_the_fermi_level": {"−1.5 to 0 eV": 1.99, "−0.3 to 0 eV": 0.83, "0 to 0.3 eV": 0.64, "0 to 1.5 eV": 0.53}, "shares_at_the_fermi_level_percent": {"Ni 3d": 79, "In 5p": 6, "Ca 3d": 3, "In 5s": 2, "the rest": 10}, "states_at_the_fermi_level_per_eV_per_atom_of_its_element": {"Ca 3d": 0.15, "Ni 3d": 0.69, "In 5s": 0.068, "In 5p": 0.28}}, "structure": {"cell": {"a": 4.831, "c": 29.422}, "sites": [["Ca", "3a", 0, 0, 0], ["Ca", "3b", 0, 0, 0.5], ["Ni", "6c", 0, 0, 0.1662], ["Ni", "6c", 0, 0, 0.3004], ["Ni", "18h", 0.1658, 0.8342, 0.9005], ["In", "6c", 0, 0, 0.389]], "relaxed_in": "r²SCAN", "starting_structure": "a calculated one, made by putting other elements into a structure from the Materials Project or the Crystallography Open Database and relaxing it with the learned potential PET-OMat"}, "ground_state": {"method": "r²SCAN", "program": "our DFT code", "energy_above_hull_meV_per_atom": 12, "magnetic_order": "antiferromagnetic", "kind_of_order_is_decided_in_this_method": false}, "notes_on_the_results": {"notes": ["Within 1.5 eV of the Fermi level the density of states, per eV and atom and averaged over about 0.1 eV, is highest (2.93) at −1.05 eV. Within 1.5 eV of the Fermi level it is lowest (0.28) at +1.15 eV.", "The remaining notes are on the crystal's structure and ground state.", "The magnetic order is undecided, since the lowest states are too close to rank with confidence."]}, "run_times": {"this_property": ["Our DFT code, r²SCAN single point with density of states, 2 runs (28 atoms, 9×9×9 k-mesh, 16×16×16 k-mesh for the density of states, spin-polarised): 7.4 to 8.4 min each on 16 vCPUs (AMD EPYC).", "Of these, the runs added for the analysis of the shells (methods run: r²SCAN) used 2.0 vCPU-hours.", "Of these, the runs added for the analysis of the Fermi level (methods run: r²SCAN) used 2.3 vCPU-hours.", "A calculation may also rest on runs that weren't added for it."]}}